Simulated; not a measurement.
{"formula": "NbS2", "space_group": "R3m", "property": "one free layer's structure and bands, and the energy to peel it off the crystal", "method": {"name": "r²SCAN+rVV10, with HSE06 for the gap that is marked so", "program": "dft", "known_error": "Layers with moments or a Hubbard U are all but untested against measurement, and in our tests of r²SCAN+rVV10 on others its exfoliation energies lay within the wide scatter of measurements for three crystals and 35% under the one measurement for a fourth, the gaps of 11 monolayers were on average a fifth narrower than tunnelling spectra give on a substrate (which itself narrows them), and the ionisation energies of three dichalcogenides were within 0.15 eV of the usual values on a substrate, so that with the narrow gaps their affinities came out 0.4 to 0.6 eV too large, while wide-gap BN's ionisation energy was 1.5 eV too small. Those tests were all without HSE06."}, "notes": ["The gap is called direct or indirect in the zone of the layer's magnetic cell.", "X lies along the layer's a, and Y along its b.", "The layer's values leave out spin–orbit coupling.", "The free layer keeps the order of spins that it has within the crystal, and no other was tried.", "The shortest contact between the crystal's layers is S–S.", "The layer was relaxed with about 14 Å of vacuum between its images, keeping its symmetry, and wasn't tested for distortions or unstable vibrations. Its cell is converged to about 0.3% by its stress, with any steps made between relaxations in fixed cells.", "The space group and the ground state are the bulk crystal's, as are the sizes of the errors in the later notes, though their warnings about the method hold for the layer too.", "The remaining notes are on the crystal's structure and ground state.", "r²SCAN+rVV10 can choose the wrong magnetic order, or give one to a crystal that really has none."], "caution": "Some of these results are doubtful; see the notes after them.", "values": {"exfoliation_energy_meV_per_Å2": 22.3, "exfoliation_energy_meV_per_atom": 72, "layer_band_gap_eV": 0.28, "layer_gap_is_direct": false, "layer_least_direct_gap_eV": 0.38, "layer_valence_top_at": "Γ", "layer_conduction_bottom_at": "a point 0.8 of the way from Γ to X", "layer_band_gap_hse06_eV": 0.69, "layer_ionisation_energy_eV": 6.33, "layer_electron_affinity_eV": 6.05, "layer_magnetic_order": "antiferromagnetic", "layer_thickness_between_outermost_nuclei_Å": 3.12, "layer_strain_when_freed_percent": 0.0, "layer_spacing_in_the_crystal_Å": 6.13, "shortest_contact_between_layers_Å": 3.56}, "structure": {"free_layer": {"layer_group_in_its_standard_setting": "p-6m2", "cell": {"a": 3.337, "b": 11.582, "gamma": 90.0}, "columns": ["element", "x", "y", "height_Å", "moment_within_its_sphere_μB"], "atoms": [["Nb", 0.0, 0.3333, 0.0, -0.45], ["Nb", 0.0, 0.8333, 0.0, 0.45], ["Nb", 0.5, 0.0833, 0.0, 0.12], ["Nb", 0.5, 0.5833, 0.0, -0.12], ["S", 0.0, 0.1676, -1.56, 0.0], ["S", 0.0, 0.6675, -1.56, 0.0], ["S", 0.5, 0.4175, -1.56, 0.0], ["S", 0.5, 0.9175, -1.56, 0.0], ["S", 0.0, 0.1676, 1.56, 0.0], ["S", 0.0, 0.6675, 1.56, 0.0], ["S", 0.5, 0.4175, 1.56, 0.0], ["S", 0.5, 0.9175, 1.56, 0.0]], "relaxed_in": "r²SCAN+rVV10"}, "bulk_crystal": {"cell": {"a": 3.34, "c": 18.385}, "sites": [["Nb", "3a", 0, 0, 0], ["S", "3a", 0, 0, 0.2487], ["S", "3a", 0, 0, 0.4183]], "relaxed_in": "r²SCAN+rVV10", "starting_structure": "a calculated one from the Alexandria database"}}, "ground_state": {"method": "r²SCAN+rVV10", "program": "dft", "energy_above_hull_meV_per_atom": 0, "magnetic_order": "antiferromagnetic"}, "notes_on_the_results": {"notes": ["Where the edges lie is less sure than the gap, since other valleys may come close.", "In HSE06, by the DFT code, at the same positions and without spin–orbit coupling, the layer's gap is 0.69 eV. The crystal's gap in HSE06 is 0.53 eV.", "The cell given is the layer's magnetic one, with 4 times the area of its chemical cell.", "The remaining notes are on the crystal's structure and ground state.", "The crystal's relaxation began in space group Fmm2 with 3 atoms in the primitive cell, and didn't keep that symmetry, though it ended within 0.03 Å of some that it had lacked.", "Calculated moments can open a gap as narrow as this crystal's in one that is really a metal, as r²SCAN's do in TaSe₂, though a real gap may also be wider."]}, "run_times": {"this_property": ["r²SCAN+rVV10 single point, 4 runs (12 atoms, spin-polarised): from 12 s (27 k-points, cell with vacuum) to 25 s (162 k-points) on 16 vCPUs (AMD EPYC), summing to 80 s.", "r²SCAN+rVV10 single point (12 atoms, 27 k-points, spin-polarised, cell with vacuum): 20 s on 4 vCPUs (AMD EPYC).", "r²SCAN+rVV10 relaxation in a fixed cell, 3 runs (12 atoms, 27 k-points, spin-polarised, cell with vacuum, 4 steps): 6 to 12 s each on 16 vCPUs (AMD EPYC), summing to 30 s.", "r²SCAN+rVV10 single point with band energies, 2 runs (12 atoms, 27 k-points, spin-polarised, cell with vacuum): 22 s (bands at 34 k-points) and 25 s (bands at 63 k-points) on 16 vCPUs (AMD EPYC).", "HSE06 single point with band energies, 2 runs (12 atoms, 10 k-points, spin-polarised, cell with vacuum): 48 s (bands at 4 k-points) and 62 s (bands at 7 k-points) on 32 vCPUs (AMD EPYC).", "HSE06 single point with band energies, 2 runs (12 atoms, 36 k-points, spin-polarised): 55 s (bands at 6 k-points) and 70 s (bands at 7 k-points) on 16 vCPUs (AMD EPYC).", "PBEsol+U single point, 2 runs (12 atoms, spin-polarised): 8 s (12 k-points) and 9 s (6 k-points, cell with vacuum) on 4 vCPUs (AMD EPYC).", "HSE06 single point (12 atoms, 10 k-points, spin-polarised, cell with vacuum): 21 s on 32 vCPUs (AMD EPYC).", "HSE06 single point (12 atoms, 36 k-points, spin-polarised): 35 s on 16 vCPUs (AMD EPYC).", "Together these used 2.6 vCPU-hours."]}}